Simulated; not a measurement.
{"formula": "BaCuSn2", "space_group": "Cmmm", "property": "orbital make-up of the electronic states", "method": {"name": "r²SCAN, with Löwdin's projections of the states", "program": "our DFT code", "known_error": "In our tests on 61 crystals, our DFT code and VASP agreed within 0.05 eV on a centre and 1 point on a share nine times in ten, but another choice of orbitals often changes a share by 10 to 60% of itself, and typically moves a centre by 0.1 eV, or by 0.3 for an early metal's d and 0.7 for a metal's p."}, "notes": ["Our DFT code projects the states on free atoms' orbitals, made orthogonal by Löwdin's method, and our own script averages over energy, so counts and shares are approximate.", "A shell's centre is the mean energy of the middle 80% of its filled states, over all its element's atoms, and its marks are the means around their 10% and 90% points. Its count includes its share of the bonds, so a formally empty shell has one too.", "Energies are from the Fermi level, and states are counted down to −12 eV, or −17 for Ba 5p, Sn 5s and Sn 5p. A shell may have gaps between its marks, so its centre is a mean and needn't be a level. Weight in a distant band can pull a mark far out, and the centre too.", "Densities of states are of both spins, and are converged to about 5%, except beside narrow peaks and in dips. Those at the Fermi level are averaged over about 0.1 eV, so beside a steep edge they take in its tail.", "The rest of the states lies in shells that aren't named, such as most elements' outer s, or in no orbital, as between the atoms. Most metals' empty p shells aren't projected on, so their neighbours' counts and shares take in part of that weight.", "The empty d shell of Ba is projected on for the shares, and not for the counts.", "The d shell of Ba is wide enough to take in part of the neighbours' states, so its weight at the Fermi level can be too high.", "These states are calculated without spin–orbit coupling, which would split Ba 5p and Sn 5p."], "structure": {"cell": {"a": 4.609, "b": 19.567, "c": 4.917}, "sites": [["Ba", "4i", 0, 0.3561, 0], ["Cu", "4j", 0, 0.0723, 0.5], ["Sn", "2a", 0, 0, 0], ["Sn", "2c", 0.5, 0, 0.5], ["Sn", "4j", 0, 0.2069, 0.5]], "relaxed_in": "r²SCAN", "starting_structure": "a calculated one from the Alexandria database"}, "values": {"filled_shells": {"Ba 5p": {"electrons_per_atom": 6.0, "centre_eV": -13.51, "lower_mark_eV": -13.6, "upper_mark_eV": -13.0}, "Cu 3d": {"electrons_per_atom": 9.8, "centre_eV": -2.99, "lower_mark_eV": -3.7, "upper_mark_eV": -2.2}, "Sn 5s": {"electrons_per_atom": 1.6, "centre_eV": -7.16, "lower_mark_eV": -9.1, "upper_mark_eV": -2.9}, "Sn 5p": {"electrons_per_atom": 3.2, "centre_eV": -2.25, "lower_mark_eV": -6.4, "upper_mark_eV": -0.5}}, "states_at_the_fermi_level_per_eV_per_atom": 0.44, "mean_states_per_eV_per_atom_in_ranges_from_the_fermi_level": {"−1.5 to 0 eV": 0.59, "−0.3 to 0 eV": 0.46, "0 to 0.3 eV": 0.4, "0 to 1.5 eV": 0.33}, "shares_at_the_fermi_level_percent": {"Sn 5p": 53, "Ba 5d": 28, "Cu 3d": 8, "Sn 5s": 5, "the rest": 5}, "states_at_the_fermi_level_per_eV_per_atom_of_its_element": {"Ba 5d": 0.49, "Cu 3d": 0.14, "Sn 5s": 0.047, "Sn 5p": 0.47}}, "ground_state": {"method": "r²SCAN", "program": "our DFT code", "energy_above_hull_meV_per_atom": 70, "magnetic_order": "none"}, "notes_on_the_results": {"notes": ["Within 1.5 eV of the Fermi level the density of states, per eV and atom and averaged over about 0.1 eV, is highest (0.70) at −0.70 eV. Within 1.5 eV of the Fermi level it is lowest (0.23) at +0.70 eV.", "The remaining notes are on the crystal's structure and ground state.", "Another structure of this formula, one from the Materials Project in space group Cmcm, lies 44 meV per atom below the crystal."]}, "run_times": {"this_property": ["Our DFT code, r²SCAN single point with density of states, 2 runs (8 atoms, 448 k-points, 3,150-point k-mesh for the density of states): 58 to 67 s each on 16 vCPUs (Intel Xeon).", "Of these, the runs added for the analysis of the shells (methods run: r²SCAN) used 15 vCPU-minutes.", "Of these, the runs added for the analysis of the Fermi level (methods run: r²SCAN) used 18 vCPU-minutes.", "A calculation may also rest on runs that weren't added for it."]}}